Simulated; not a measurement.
{"formula": "Mn4CoZnN2", "space_group": "P-6m2", "property": "Bader charges", "method": {"name": "r²SCAN, with Bader's analysis of the density", "program": "our DFT code", "known_error": "In our tests on over 100 crystals, our DFT code's and VASP's mean charges of an element differed by 0.01 e in the median, and by about 0.3 e at most, in perchlorates, where our DFT code's match a calculation with all the electrons."}, "notes": ["A Bader charge is not an oxidation state: in a salt it's usually smaller, and in an alloy it also counts how the atoms share the space.", "Our own script averages the atoms' charges, and gives any maximum of the density on a bond between two like atoms of a non-metal or metalloid to those atoms.", "Electrons between the atoms, as in an electride, count as an atom's unless the density has a maximum there.", "The remaining notes are on the crystal's structure and ground state.", "r²SCAN can give a metal moments that are too large, or that the real one lacks, and can choose the wrong order.", "r²SCAN's large moments on Mn made several metals' volumes over 5% too large in our tests."], "caution": "The crystal's structure or ground state is in some doubt; see the notes after the results.", "structure": {"cell": {"a": 2.842, "c": 12.908}, "sites": [["Mn", "2g", 0, 0, 0.3337], ["Mn", "2h", "1/3", "2/3", 0.151], ["Co", "1a", 0, 0, 0], ["Zn", "1d", "1/3", "2/3", 0.5], ["N", "2i", "2/3", "1/3", 0.2456]], "relaxed_in": "r²SCAN", "starting_structure": "a calculated one from the Open Quantum Materials Database"}, "values": {"mean_charges_e": {"Mn": 0.92, "Co": -0.37, "Zn": -0.27, "N": -1.51}, "mean_basin_volumes_Å3": {"Mn": 10.3, "Co": 14.4, "Zn": 15.7, "N": 9.6}}, "ground_state": {"method": "r²SCAN", "program": "our DFT code", "energy_above_hull_meV_per_atom": 115, "magnetic_order": "antiferromagnetic"}, "notes_on_the_results": {"notes": ["The remaining notes are on the crystal's structure and ground state.", "In its magnetic order, a distortion strains the crystal by up to 0.5% and shifts atoms by up to 0.08 Å, which is averaged out in the structure that is given."]}, "run_times": {"this_property": ["Our DFT code, r²SCAN single point with Bader charges (16 atoms, 648 k-points, spin-polarised): 85 s on 16 vCPUs (AMD EPYC)."]}}